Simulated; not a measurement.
{"formula": "C16H22O10Pb2", "space_group": "P-1", "property": "orbital make-up of the electronic states", "method": {"name": "r²SCAN+rVV10, with Löwdin's projections of the states", "program": "our DFT code", "known_error": "In our tests on 61 crystals, our DFT code and VASP agreed within 0.05 eV on a centre and 1 point on a share nine times in ten, but another choice of orbitals often changes a share by 10 to 60% of itself, and typically moves a centre by 0.1 eV, or by 0.3 for an early metal's d and 0.7 for a metal's p."}, "notes": ["Our DFT code projects the states on free atoms' orbitals, made orthogonal by Löwdin's method, and our own script averages over energy, so counts and shares are approximate.", "A shell's centre is the mean energy of the middle 80% of its filled states, over all its element's atoms, and its marks are the means around their 10% and 90% points. Its count includes its share of the bonds, so a formally empty shell has one too.", "What a shell has below the lowest energy that is counted, as in the 2s bands of N, O and F, is left out, so its count can be short.", "Energies are from the valence-band top, and states are counted down to −12 eV, or −17 for Pb 6s. A shell may have gaps between its marks, so its centre is a mean and needn't be a level. Weight in a distant band can pull a mark far out, and the centre too.", "The shares of the highest filled and the lowest empty state are means over any states that are degenerate with them. Those within 0.3 eV can differ, since a flatter band nearby can outweigh that state.", "The rest of the states lies in shells that aren't named, such as most elements' outer s, or in no orbital, as between the atoms.", "These states are calculated without spin–orbit coupling, which would split Pb 6p.", "The remaining notes are on the crystal's structure and ground state.", "The gap in r²SCAN+rVV10 is typically 20 to 30% too narrow, by our tests.", "With spin–orbit coupling a gap in r²SCAN+rVV10 is usually too narrow, so it needn't be nearer the real one than the gap without."], "structure": {"cell": {"a": 7.42, "b": 7.448, "c": 10.014, "alpha": 93.65, "beta": 100.36, "gamma": 115.95}, "sites": [["Pb", "2i", 0.2078, 0.3639, 0.0552], ["H", "2i", 0.0616, 0.9761, 0.4152], ["H", "2i", 0.0385, 0.1666, 0.3295], ["H", "2i", 0.1273, 0.6185, 0.3261], ["H", "2i", 0.1315, 0.6677, 0.5024], ["H", "2i", 0.272, 0.1492, 0.3519], ["H", "2i", 0.2509, 0.471, 0.6415], ["H", "2i", 0.2815, 0.837, 0.7267], ["H", "2i", 0.3198, 0.845, 0.4273], ["H", "2i", 0.3254, 0.985, 0.8844], ["H", "2i", 0.3646, 0.2689, 0.7561], ["H", "2i", 0.467, 0.0431, 0.1633], ["C", "2i", 0.019, 0.9215, 0.1971], ["C", "2i", 0.1053, 0.0615, 0.3321], ["C", "2i", 0.2281, 0.6839, 0.4292], ["C", "2i", 0.3127, 0.6985, 0.903], ["C", "2i", 0.36, 0.4848, 0.5787], ["C", "2i", 0.3654, 0.5868, 0.4663], ["C", "2i", 0.3691, 0.8811, 0.8335], ["C", "2i", 0.492, 0.3984, 0.6122], ["O", "2i", 0.1216, 0.9471, 0.1073], ["O", "2i", 0.1274, 0.5936, 0.9101], ["O", "2i", 0.165, 0.222, 0.8247], ["O", "2i", 0.4492, 0.6488, 0.9563], ["O", "2i", 0.4904, 0.2986, 0.7219]], "relaxed_in": "r²SCAN+rVV10", "starting_structure": "a measured one from the Crystallography Open Database"}, "values": {"filled_shells": {"Pb 6s": {"electrons_per_atom": 1.9, "centre_eV": -6.08, "lower_mark_eV": -9.4, "upper_mark_eV": -1.5}, "Pb 6p": {"electrons_per_atom": 0.9, "centre_eV": -3.9, "lower_mark_eV": -8.2, "upper_mark_eV": -1.5}, "H 1s": {"electrons_per_atom": 0.6, "centre_eV": -5.64, "lower_mark_eV": -8.7, "upper_mark_eV": -3.8}, "C 2p": {"electrons_per_atom": 2.6, "centre_eV": -5.52, "lower_mark_eV": -8.3, "upper_mark_eV": -2.2}, "O 2p": {"electrons_per_atom": 4.7, "centre_eV": -4.33, "lower_mark_eV": -8.3, "upper_mark_eV": -1.7}}, "shares_within_0.3_eV_of_the_valence_band_top_percent": {"C 2p": 64, "O 2p": 31, "H 1s": 3, "Pb 6p": 1, "the rest": 1}, "shares_within_0.3_eV_of_the_conduction_band_bottom_percent": {"C 2p": 59, "Pb 6p": 18, "O 2p": 7, "H 1s": 6, "the rest": 9}, "shares_of_the_highest_filled_state_percent": {"C 2p": 64, "O 2p": 31, "H 1s": 3, "Pb 6p": 1, "the rest": 1}, "shares_of_the_lowest_empty_state_percent": {"C 2p": 38, "Pb 6p": 35, "O 2p": 10, "H 1s": 7, "the rest": 11}}, "ground_state": {"method": "r²SCAN+rVV10", "program": "our DFT code", "energy_above_hull_meV_per_atom": 100, "magnetic_order": "none"}, "run_times": {"this_property": ["Our DFT code, r²SCAN+rVV10 single point with density of states (50 atoms, 48 k-points, 486-point k-mesh for the density of states): 90 s on 16 vCPUs (AMD EPYC)."]}}